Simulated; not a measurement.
{"step": "Al(CH3)2Cl* + Ti(CH3)Cl3* → Al(CH3)2Cl2* + Ti(CH3)Cl2*", "face": "γ-TiAl(110)", "about": "Part of a network of reactions for the thermal atomic layer deposition of TiAl on itself. The slab was cut from the crystal at rev-vdW-DF2's lattice (a = 2.808, c = 4.064 Å), and is 8.4 Å thick, with its lowest 57% of atoms held and Al outermost. Its indices are those of the usual four-atom cell, whose a is √2 times that one. In rev-vdW-DF2 it had the lowest surface energy, by only 1 to 3%, of 8 endings of 5 low-index faces that aren't polar, each in its smallest cell, at chemical potentials midway between those of the film's equilibria with its two neighbouring solids. In rev-vdW-DF2's tests of this slab with Cl, CO and an adatom, a finer k-mesh than the energies' moved an energy of adsorption by up to 0.02 eV (1.3%), a wider cell (where the site was the same) by 0.02 eV (1.4%), and more held layers by 0.09 eV (6.0%), where the percentages are of those energies' mean size. The film is taken to be this form of the crystal, though it may grow in another, or be amorphous. The clean slab has no moment in rev-vdW-DF2, but r²SCAN+rVV10 has a magnetic state that is 5 meV an atom lower, which isn't used.", "method": "Plane-wave PAW DFT in our DFT code. rev-vdW-DF2 made the structures and vibrations, from starts that learned potentials proposed, and r²SCAN+rVV10, optB88-vdW and RPBE are single points on those structures. optB88-vdW is close kin to rev-vdW-DF2, so their agreement shows little, and RPBE has no dispersion, so it binds large fragments too weakly. A star marks what is adsorbed. Each fragment is alone in its cell on a clean face, where a film that grows is crowded and rough. Energies are electronic, with no zero-point energy unless they say so. The slab is Al48Ti36, with its lowest 48 atoms held, in a cell of 1.37 nm² by 27.5 Å, with a dipole correction. Its k-mesh is 2×2 shifted for structures and 3×3 for energies, which are extrapolated from a Gaussian smearing of 0.2 eV. Each energy had a search for lower electronic states. rev-vdW-DF2's also tested for a magnet, and the other methods have spin only where it found one. Wavenumbers are with the slab held still, so by the reduced mass the stretch of a bond to one of its atoms is too low, by up to about half where that atom is much the lighter. Reactants and products are each at their lowest found, and apart, from runs that aren't among those timed here. For a metal complex that any cycle doses, a whole silane, H2, O2, O3 and N2O, that is only among the forms in which it lands from the gas. Atoms count as bonded within 1.22 times the sum of their covalent radii plus 0.1 Å, and hollows of different stacking aren't told apart.", "search": "The learned potential PET-MAD began 36 scans and 80 guesses with the bonds half made, and refined the lowest. Another learned potential climbed from 32 copies of the lowest tops. DFT tried 1 of the lowest paths, and a lower one may exist. Moves between sites and conformers are taken to be faster than the step. One calculator jumped between all these structures, which is the likely cause of any warning on its trajectory's energy.", "known_errors": ["Against 15 barriers of small molecules on Ru, Rh, Ir and NiAl, derived from measurements (three are those of functionals that match molecular beams, one of them RPBE), the mean absolute error was 0.41 eV (46% of the mean size) in rev-vdW-DF2, 0.50 (55%) in r²SCAN+rVV10, 0.35 (39%) in optB88-vdW and 0.16 (18%) in RPBE. On average rev-vdW-DF2 put the 7 from the gas 0.56 eV (77%) too low, the 5 splittings on the surface 0.29 eV (31%) too low and the 3 recombinations 0.28 eV (22%) too high. In rev-vdW-DF2, 29 differences between them of over 0.2 eV (0.87 on average) were 58% off, and 86% had the right sign. So rev-vdW-DF2 missed our pass mark (0.2 eV and 25%, with differences under 50% off and 85% right in sign). RPBE met it. Trends between faces are barely tested. No measured case had a halogen, a precursor or a large ligand, or was on Mo or a silicide.", "In all 26 whole reactions that were checked against tabulated enthalpies (of metal halides, carbonyls and RuO₄), all four methods put the way from the gaseous precursor to the film too far uphill, by a mean 1.6 to 1.9 eV a molecule (47% to 57% of the mean size). Their spread doesn't show this error, and how it's shared among the steps is unknown.", "A random 162 steps were searched again on PET-MAD alone, about three times as hard and from another seed. In rev-vdW-DF2 its top was over 0.1 eV lower (about 14% of a typical barrier) in 24, and that much higher in 11. Only 10 of the lower ones were converged saddles that lead to the products, and those were at most 0.5 eV lower.", "As a test of the program alone, VASP made r²SCAN+rVV10 single points on the same structures for 1099 steps of smaller fragments without spin. Its barriers differed from our DFT code's by a mean 0.004 eV (0.6% of their mean size), and by at most 0.03."], "outcome": "The top is a saddle that was converged on DFT's forces, with a negative curvature along its mode. DFT relaxations from its two sides gave the structures before and after it. Those could stop at 0.05 eV/Å, so either may be a shelf and no true minimum. It's the highest point of a path of several stages, not all of which DFT followed.", "top_above_the_reactants_eV": {"rev-vdW-DF2": 0.86, "r²SCAN+rVV10": 1.06, "optB88-vdW": 0.72, "RPBE": 0.69, "range": "0.37 eV, 44% of their mean size (0.34 eV without RPBE)"}, "reaction_energy_eV": {"rev-vdW-DF2": 0.5, "r²SCAN+rVV10": 0.68, "optB88-vdW": 0.37, "RPBE": 0.13, "range": "0.55 eV, 131% of their mean size (0.31 eV without RPBE)", "signs": "agree"}, "rates": {"about": "By transition-state theory, at kT/h over the highest in free energy of the top and the two sides, with no tunnelling, diffusion or count of equivalent paths. Where two fragments meet, a constant is per site, and is to be multiplied by both coverages. The adsorbate's atoms vibrate harmonically on a rigid slab, with imaginary modes and those under 50 cm⁻¹ raised to that, which understates the entropy of what is loosely bound.", "°C": [200, 300, 400], "forward": {"rev-vdW-DF2_zero_point_change_to_the_top_eV": -0.01, "rev-vdW-DF2_prefactor_over_the_top_at_300_°C_per_s": "7.2e+13", "log10_rate_constant_per_s": {"rev-vdW-DF2": [4.7, 6.4, 7.5], "r²SCAN+rVV10": [2.6, 4.6, 6.0], "optB88-vdW": [6.2, 7.6, 8.5], "RPBE": [6.6, 7.9, 8.8], "range": [4.0, 3.3, 2.8], "range_without_RPBE": [3.6, 3.0, 2.5]}}, "backward": {"rev-vdW-DF2_zero_point_change_to_the_top_eV": -0.01, "rev-vdW-DF2_prefactor_over_the_top_at_300_°C_per_s": "2.2e+12", "log10_rate_constant_per_s": {"rev-vdW-DF2": [8.6, 9.2, 9.7], "r²SCAN+rVV10": [8.4, 9.1, 9.6], "optB88-vdW": [8.7, 9.4, 9.8], "RPBE": [6.4, 7.5, 8.2], "range": [2.3, 1.9, 1.6], "range_without_RPBE": [0.3, 0.3, 0.2]}}}, "in_rev-vdW-DF2": {"apart": {"Al(CH3)2Cl*": "Al to 4 Al and 1 Ti; C to 1 Al; Cl to 1 Al", "Ti(CH3)Cl3*": "Ti to 4 Al and 1 Ti; C to 1 Al; Cl to 1 Al (×3)", "Al(CH3)2Cl2*": "Cl to 1 Al (×2)", "Ti(CH3)Cl2*": "Ti to 4 Al and 1 Ti; C to 1 Al; Cl to 1 Al (×2)"}, "along_the_path": {"before": {"eV_against_the_top_on_the_structures_mesh": -0.43, "parting_Ti11–Cl17_Å": 2.57, "forming_Al1–Cl17_Å": 2.38, "bonded": "Cl to 1 Al (×4); Ti to 4 Al and 1 Ti; C to 1 Al"}, "top": {"eV_against_the_top_on_the_structures_mesh": 0.0, "parting_Ti11–Cl17_Å": 3.28, "forming_Al1–Cl17_Å": 2.34, "bonded": "Cl to 1 Al (×3); Ti to 4 Al and 1 Ti; C to 1 Al"}, "after": {"eV_against_the_top_on_the_structures_mesh": -0.43, "parting_Ti11–Cl17_Å": 4.75, "forming_Al1–Cl17_Å": 2.31, "bonded": "Cl to 1 Al (×4); Ti to 4 Al and 1 Ti; C to 1 Al"}}, "at_the_top": {"bonds_to_the_slab_Å": {"Cl10–Al(s)": [2.49], "Ti11–Ti(s)": [2.71], "Ti11–Al(s)": [2.75, 2.86, 2.99, 3.04], "C12–Al(s)": [2.19], "Cl16–Al(s)": [2.39], "Cl18–Al(s)": [2.4]}, "own_bonds_Å": {"Al1–C2": 1.95, "Al1–C6": 1.96, "Al1–Cl10": 2.36, "Ti11–C12": 2.26, "Ti11–Cl16": 2.39, "Al1–Cl17": 2.34, "Ti11–Cl18": 2.4}, "bader_charge_e": -1.89, "bader_charges_e": {"Al1": 2.29, "C2": -0.71, "C6": -0.71, "Cl10": -0.88, "Ti11": 1.15, "C12": -0.7, "Cl16": -0.75, "Cl17": -0.84, "Cl18": -0.76}, "work_function_eV": {"clean": 4.29, "with_it": 4.6}, "d_band_centre_of_the_bonded_atoms_when_clean_eV": 1.13, "largest_move_of_a_slab_atom_Å": 0.17, "wavenumbers_cm-1": "45i 30 43 58 63 72 74 87 101 106 118 120 130 142 150 161 165 169 174 174 182 258 262 271 283 292 334 393 556 568 592 628 642 683 698 704 1165 1184 1197 1350 1383 1384 1390 1400 1405 2834 2907 2934 2936 2978 3006 3008 3011 3014", "structure_Å": "Al1 0.00 0.00 3.68; C2 -1.03 0.08 5.34; H3 -0.65 0.88 6.00; H4 -2.09 0.27 5.16; H5 -0.95 -0.87 5.90; C6 1.91 -0.38 3.48; H7 2.54 0.32 4.05; H8 2.14 -1.40 3.82; H9 2.21 -0.31 2.42; Cl10 -1.08 -1.76 2.53; Ti11 1.36 4.49 1.52; C12 2.75 6.11 2.28; H13 2.45 5.50 3.17; H14 3.83 6.27 2.44; H15 2.24 7.08 2.36; Cl16 2.94 2.93 2.42; Cl17 -0.50 2.03 2.64; Cl18 -0.47 5.70 2.49; Al(s) -0.80 -2.48 0.16; Ti(s) 1.26 4.48 -1.18; Al(s) 3.36 3.05 0.07; Al(s) -0.86 3.08 0.00; Al(s) 3.29 5.90 0.16; Al(s) -0.88 5.88 0.13"}}, "doubts": ["Some of these results are doubtful; see the notes after them."], "notes_on_the_results": {"doubts": ["Ti(CH3)Cl2* has a moment, but r²SCAN+rVV10 would make the whole slab a magnet. So that method ran without spin, and its energy includes rev-vdW-DF2's change with spin, of -0.01 eV.", "Ti(CH3)Cl2* has a moment in RPBE that differs from rev-vdW-DF2's by over 2 μB, so that energy may include the slab's own magnetism."]}, "run_times": ["a search for a fragment's poses with the learned potential PET-MAD (94 atoms): 450 s on 16 vCPUs (AMD EPYC).", "a search for a step's saddles with the learned potential PET-MAD (102 atoms): 5,257 s on 16 vCPUs (AMD EPYC).", "rev-vdW-DF2 search for a saddle and its ends in our DFT code, with the learned potential PET-MAD choosing the steps (102 atoms): 883 s on 16 vCPUs (Intel Xeon).", "rev-vdW-DF2 relaxation of a slab in our DFT code (84 atoms): 24 s on 16 vCPUs (AMD EPYC).", "rev-vdW-DF2 single point on a slab in our DFT code, with a search for lower electronic states, 3 runs (84 to 102 atoms): 22 to 348 s each on 16 vCPUs (AMD EPYC).", "r²SCAN+rVV10 single point on a slab in our DFT code, with a search for lower electronic states, 2 runs (84 to 102 atoms): 122 to 184 s each on 16 vCPUs (AMD EPYC).", "optB88-vdW single point on a slab in our DFT code, with a search for lower electronic states, 2 runs (84 to 102 atoms): 37 to 114 s each on 16 vCPUs (AMD EPYC, Intel Xeon).", "RPBE single point on a slab in our DFT code, with a search for lower electronic states, 2 runs (84 to 102 atoms): 27 to 42 s each on 16 vCPUs (AMD EPYC).", "searches for saddles and their ends with a learned potential, and not DFT (102 atoms): 12 s on one shared H100.", "rev-vdW-DF2 force constants of an adsorbate by finite differences in our DFT code, 3 runs (102 atoms): 538 to 603 s each on 16 vCPUs (AMD EPYC)."]}